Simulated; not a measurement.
{"formula": "Sc3Hg4Cd", "space_group": "R-3m", "property": "orbital make-up of the electronic states", "method": {"name": "r²SCAN, with Löwdin's projections of the states", "program": "our DFT code", "known_error": "In our tests on 61 crystals, our DFT code and VASP agreed within 0.05 eV on a centre and 1 point on a share nine times in ten, but another choice of orbitals often changes a share by 10 to 60% of itself, and typically moves a centre by 0.1 eV, or by 0.3 for an early metal's d and 0.7 for a metal's p."}, "notes": ["Our DFT code projects the states on free atoms' orbitals, made orthogonal by Löwdin's method, and our own script averages over energy, so counts and shares are approximate.", "A shell's centre is the mean energy of the middle 80% of its filled states, over all its element's atoms, and its marks are the means around their 10% and 90% points. Its count includes its share of the bonds, so a formally empty shell has one too.", "In our tests against measurement (in arXiv:1505.05245 and arXiv:2007.11150), r²SCAN put the d states of Zn and Cd 1.6 to 3.2 eV too high.", "Energies are from the Fermi level, and states are counted down to −17 eV. A shell may have gaps between its marks, so its centre is a mean and needn't be a level. Weight in a distant band can pull a mark far out, and the centre too.", "Densities of states are of both spins, and are converged to about 5%, except beside narrow peaks and in dips. Those at the Fermi level are averaged over about 0.1 eV, so beside a steep edge they take in its tail.", "The rest of the states lies in shells that aren't named, such as most elements' outer s, or in no orbital, as between the atoms. Most metals' empty p shells aren't projected on, so their neighbours' counts and shares take in part of that weight.", "The d shell of Sc is wide enough to take in part of the neighbours' states, so its weight in the filled states and at the Fermi level can be too high.", "These states are calculated without spin–orbit coupling, which would split Hg 5d."], "structure": {"cell": {"a": 4.902, "c": 24.487}, "sites": [["Sc", "3a", 0, 0, 0], ["Sc", "6c", 0, 0, 0.2444], ["Hg", "6c", 0, 0, 0.1212], ["Hg", "6c", 0, 0, 0.3687], ["Cd", "3b", 0, 0, 0.5]], "relaxed_in": "r²SCAN", "starting_structure": "a guess, made by putting other elements into another crystal's structure, and relaxing or resizing it with learned potentials"}, "values": {"filled_shells": {"Sc 3d": {"electrons_per_atom": 2.1, "centre_eV": -1.84, "lower_mark_eV": -6.5, "upper_mark_eV": -0.2}, "Hg 5d": {"electrons_per_atom": 9.9, "centre_eV": -7.93, "lower_mark_eV": -8.4, "upper_mark_eV": -7.4}, "Cd 4d": {"electrons_per_atom": 10.0, "centre_eV": -9.39, "lower_mark_eV": -9.5, "upper_mark_eV": -8.4}}, "states_at_the_fermi_level_per_eV_per_atom": 0.53, "mean_states_per_eV_per_atom_in_ranges_from_the_fermi_level": {"−1.5 to 0 eV": 0.55, "−0.3 to 0 eV": 0.53, "0 to 0.3 eV": 0.54, "0 to 1.5 eV": 0.93}, "shares_at_the_fermi_level_percent": {"Sc 3d": 69, "Hg 5d": 3, "the rest": 28}, "states_at_the_fermi_level_per_eV_per_atom_of_its_element": {"Sc 3d": 0.97, "Hg 5d": 0.027, "Cd 4d": 0.007}}, "ground_state": {"method": "r²SCAN", "program": "our DFT code", "energy_above_hull_meV_per_atom": 0, "magnetic_order": "none"}, "notes_on_the_results": {"notes": ["Within 1.5 eV of the Fermi level the density of states, per eV and atom and averaged over about 0.1 eV, is highest (1.66) at +1.45 eV. Within 1.5 eV of the Fermi level it is lowest (0.41) at −1.05 eV."]}, "run_times": {"this_property": ["Our DFT code, r²SCAN single point with density of states (8 atoms, 9×9×9 k-mesh, 16×16×16 k-mesh for the density of states): 45 s on 16 vCPUs (Intel Xeon)."]}}